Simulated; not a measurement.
{"material": "amorphous Y₀.₉Si₀.₁O₁.₅₅ on monolayer MoS₂", "family": "amorphous insulators on monolayer channels", "design": {"channel": "MoS2", "host": "Y", "guest": "Si", "share": 0.1, "nitrogen": 0}, "what": "band alignment of amorphous Y₀.₉Si₀.₁O₁.₅₅ and monolayer MoS₂, as the mean of 16 stacks", "method": "A stack is periodic, with one perfect trigonal prismatic sheet of 12 formula units between the two faces of a film of the insulator. The film was melted and quenched alone by the learned potential PET-MAD, with every mass set to 25 u, and four hydrogens on each face, which extra anions balance (two H₂O in an oxide). Restraints kept it within 21 Å, the anions apart, and each hydrogen on an anion near its face. That potential, with D3's dispersion, laid the sheet on the film and set the stack's height. Then r²SCAN+rVV10 relaxed its atoms for up to about eight steps at Γ, and r²SCAN at one other k-point lined up the sheet and the film's middle by the potentials at their atoms. The insulator's edges are medians over 6 cells of the glass alone, which PET-MAD quenched and r²SCAN relaxed. They are from PBE0 with 1/ε∞ of exact exchange, in one snapshot of PET-MAD's zero-point and 300 K vibrations. The sheet is cut from the 2H crystal, as r²SCAN+rVV10 relaxes that. Its edges are the free sheet's in HSE06, each moved as spin–orbit coupling moves r²SCAN's. The code is our DFT code, but for the crystal, the spin–orbit shifts and the glass's ε∞, which are VASP's. The optical permittivity is from r²SCAN in VASP.", "check_against_measurements": {"summary": "This method failed its check, against 20 barriers for holes by photoemission on MoS₂ and WS₂ of one or more layers. A change of insulator was 1.31 eV off (root mean square), where 0.5 was allowed and predicting no change gives 1.28. The values were 1.0 eV off, and the worst, one each of TiO₂ and ZnO, 2.5 eV. Three changes of channel on silica were 0.95 eV off, against 0.57. Six conduction edges by internal photoemission were from 0.4 eV too low to 1.4 eV too high. These figures are from before hydrogen was tethered to the anions in the melt. The channel's gap, which the barrier for electrons subtracts, is unchecked, as are the density, the permittivity and the bonds.", "properties": {}}, "caveats": ["The barriers rest on the dipoles of the film's faces, which the potential and the assumed amount of hydrogen set, and the standard errors leave that out. The potential feels no long-range field, and nothing keeps a film unpolarised. So a stack's barriers are for the film's middle, between faces whose own can differ by 2 eV. An insulator that is grown on a sheet may meet it quite differently, and its screening of the sheet's gap isn't included.", "A stack has a gap if r²SCAN gives it over 0.3 eV at its one k-point. The others are averaged in, and the mean is unsound if they are the majority.", "By our own rule, a cell is partly crystallised if its cations' strongest Bragg peak is over half a perfect crystal's. Glassy ones have 0.15 to 0.4 of it, and some lie between.", "The hybrid's gaps of these glasses can miss those of real films by about 2 eV either way. Silica's is 9.9 eV against a measured 8.9 (Afanas'ev and Stesmans, 2000).", "The quick quench leaves defects in some films, such as molecules of water, or silicon with under four anions."], "percent_of_stacks_with_a_gap": 100.0, "channel_gap_ev": 2.088, "values": {"electron_barrier_ev": 3.695, "hole_barrier_ev": 0.24, "insulator_gap_ev": 6.023, "density_g_cm3": 4.807, "optical_permittivity": 3.648}, "standard_errors_of_sampling": {"electron_barrier_ev": 0.113, "hole_barrier_ev": 0.076, "insulator_gap_ev": 0.098, "density_g_cm3": 0.027, "optical_permittivity": 0.018}, "standard_deviation_between_stacks_ev": 0.275, "with_the_glass_edges_from": {"r2scan": {"electron_barrier_ev": 3.047, "hole_barrier_ev": -0.917}, "hse06": {"electron_barrier_ev": 3.329, "hole_barrier_ev": -0.19}, "dielectric_dependent_pbe0_at_rest": {"electron_barrier_ev": 3.746, "hole_barrier_ev": 0.356}}, "partly_crystallised_but_counted_with_the_rest": {"stacks": "6 of 16", "cells_of_the_glass": "0 of 6"}, "estimate_for_four_sheets": {"how": "No such stack was calculated. Four free sheets' edges are placed by the potentials at their outermost sheet's atoms, in the monolayer's line-up. They are from a 6×6 k-mesh, which can widen the gap by about 0.1 eV.", "electron_barrier_ev": 3.703, "hole_barrier_ev": 0.78, "channel_gap_ev": 1.541}, "definitions": "The barrier for holes is the channel's valence edge less the insulator's, and that for electrons is the insulator's conduction edge less the channel's. By our own rule, the glass's valence edge passes over one filled level for every 20 anions, which in oxides usually puts it 0.2 to 0.7 eV under the highest, and with nitrogen can put it further. Its conduction edge passes over up to as many empty levels that are spread over fewer than ten atoms.", "run_times": ["r²SCAN and HSE06 on the channel in our DFT code, 2 runs (3 to 12 atoms): 8 to 30 s each on 16 vCPUs (AMD EPYC, Intel Xeon).", "melt, quench and vibrations of the glass with PET-MAD, 6 runs (102 atoms): 940 to 2,115 s each on 4 vCPUs (AMD EPYC, Intel Xeon).", "r²SCAN relaxation of the glass in our DFT code, 6 runs (102 atoms): 167 to 469 s each on 16 vCPUs (AMD EPYC, Intel Xeon).", "levels of the glass in our DFT code, once with HSE06 and twice with dielectric-dependent PBE0, 6 runs (102 atoms): 212 to 444 s each on 16 vCPUs (AMD EPYC, Intel Xeon).", "melt and quench of the film with PET-MAD, 16 runs (119 atoms): 603 to 2,166 s each on 4 vCPUs (AMD EPYC, Intel Xeon).", "relaxation of the sheet on the film with PET-MAD and D3, 16 runs (155 atoms): 311 to 675 s each on 4 vCPUs (AMD EPYC).", "r²SCAN+rVV10 relaxation of the stack in our DFT code, 16 runs (155 atoms): 56 to 250 s each on 16 vCPUs (AMD EPYC, Intel Xeon)."]}